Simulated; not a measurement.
{"formula": "Zn4TeSe2S", "space_group": "I-42m", "property": "dielectric response", "method": {"name": "r²SCAN perturbation theory, at 0 K", "program": "dft", "known_error": "In our tests against measurements, in r²SCAN, electronic permittivities of main-group and closed-shell compounds were typically 4% too high (65 crystals), and static ones under 20 were 4% off (85, mostly measured at room temperature)."}, "notes": ["The indices and the reflectance, at normal incidence, hold well below the gap and above the vibrations, and the polarisability is by Clausius and Mossotti's relation. A single permittivity is a mean over directions, and the single index and the reflectance follow from the mean electronic permittivity. The principal indices are listed lowest first, and the birefringence is their spread.", "Tensors have x along a and y in the plane of a and b, and a Born tensor is that of the atom at its site's listed position, with a row for each direction of the field.", "The listed frequencies are harmonic, at Γ and transverse, with each degenerate set given once. Stability away from Γ wasn't calculated.", "The static permittivity is for a cell that keeps its shape, so it leaves out any part from a piezoelectric strain.", "The values leave out spin–orbit coupling.", "The remaining notes are on the crystal's structure and ground state.", "The gap in r²SCAN is typically 20 to 30% too narrow, by our tests.", "With spin–orbit coupling a gap in r²SCAN is usually too narrow, so it needn't be nearer the real one than the gap without."], "caution": "Some of these results are doubtful; see the notes after them.", "values": {"static_permittivity": 9.72, "electronic_permittivity": 6.58, "ionic_permittivity": 3.14, "refractive_index": 2.57, "principal_refractive_indices": [2.562, 2.562, 2.574], "birefringence": 0.012, "reflectance_below_the_gap": 0.193, "electronic_polarisability_Å3_per_formula_unit": 28.9, "static_permittivity_tensor": [[9.73, 0, 0], [0, 9.73, 0], [0, 0, 9.71]], "electronic_permittivity_tensor": [[6.57, 0, 0], [0, 6.57, 0], [0, 0, 6.62]], "born_charges_e": [{"site": "Zn", "mean": 2.06, "tensor": [[2.06, -0.03, -0.01], [-0.03, 2.06, -0.01], [0.04, 0.04, 2.04]]}, {"site": "Te", "mean": -1.64, "tensor": [[-1.68, 0, 0], [0, -1.68, 0], [0, 0, -1.58]]}, {"site": "Se", "mean": -2.1, "tensor": [[-2.12, 0.08, 0], [-0.08, -2.12, 0], [0, 0, -2.05]]}, {"site": "S", "mean": -2.38, "tensor": [[-2.33, 0, 0], [0, -2.33, 0], [0, 0, -2.48]]}], "infrared_active_frequencies_cm-1": [71, 88, 96, 175, 182, 197, 199, 201, 290, 291], "permittivity_that_each_adds": [0.0, 0.0, 0.0, 0.29, 0.15, 0.63, 1.18, 0.2, 0.43, 0.25], "other_optical_frequencies_cm-1": [94, 174, 179, 198, 205], "highest_polar_longitudinal_frequency_cm-1": 312}, "structure": {"cell": {"a": 5.711, "c": 11.396}, "sites": [["Zn", "8i", 0.2302, 0.2302, 0.3737], ["Te", "2a", 0, 0, 0], ["Se", "4d", 0, 0.5, 0.25], ["S", "2b", 0, 0, 0.5]], "relaxed_in": "r²SCAN", "starting_structure": "a calculated one from the Alexandria database"}, "ground_state": {"method": "r²SCAN", "program": "dft", "energy_above_hull_meV_per_atom": 22, "magnetic_order": "none"}, "notes_on_the_results": {"notes": ["The k-mesh may be coarse for the vibrations. It wasn't refined further, since a small error in their forces would change the static permittivity by under 4%.", "Of the 3.14 that the ions add to the mean permittivity, 1.18 comes from the vibration at 199 cm⁻¹ (kinetic energy 55% Se and 41% Zn), 0.63 from that at 197 cm⁻¹ (64% Se and 35% Zn) and 0.43 from that at 290 cm⁻¹ (82% S and 15% Zn). The lowest vibration that adds 0.1 or more is at 175 cm⁻¹ (42% Te, 31% Zn and 24% Se), and adds 0.29. The polar vibrations' mean frequency, weighted by what each adds and taken over inverse squares, is 207 cm⁻¹.", "The lowest optical vibration's kinetic energy is 58% Zn, 23% Te and 17% Se, and the highest one's 87% S and 12% Zn."]}, "run_times": {"this_property": ["r²SCAN DFPT Γ-point phonons, permittivity and Born charges with their ground state (8 atoms, 75 k-points, 7×7×7 k-mesh for the density and further k-points of its own for the field's response): 44 s on 16 vCPUs (AMD EPYC)."]}}